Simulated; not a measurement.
{"formula": "HfTiF6", "space_group": "R-3m", "property": "refractive index and optical absorption", "method": {"name": "r²SCAN+U by independent particles, moved to HSE06's gap, without excitons, local fields, phonons or spin–orbit coupling", "program": "dft", "known_error": "We have no test on magnets, and in our tests on 54 other crystals with direct gaps over 1.2 eV, it missed the refractive index measured below the gap by 3% on average."}, "notes": ["In a magnet one shift for all transitions is crude, and those within an ion's own shell, which colour many such crystals, are missing.", "The onsets share the error of HSE06's gap. In our tests on 44 magnetic insulators of 3d metals, HSE06 missed the measured gap, mostly an edge of absorption, by 0.7 eV on average, and was usually too wide.", "The remaining notes are on the crystal's structure and ground state.", "In our tests on five chlorides and bromides, the gap in r²SCAN with a U was up to 1.5 eV too narrow. We have tested no fluoride, whose gap may be several eV too narrow.", "r²SCAN+U can choose the wrong magnetic order, or give one to a crystal that really has none.", "With a U, an order of the d orbitals can distort a crystal far more than it really does."], "caution": "Some of these results are doubtful; see the notes after them.", "structure": {"cell": {"a": 5.86, "c": 14.165}, "sites": [["Hf", "3a", 0, 0, 0], ["Ti", "3b", 0, 0, 0.5], ["F", "18h", 0.1611, 0.8389, 0.0815]], "relaxed_in": "r²SCAN+U (U = 1.4 eV on Ti)", "starting_structure": "a calculated one from the Materials Cloud three-dimensional crystals database, as copied in the data set Massive Atomic Diversity"}, "values": {"refractive_index_at_long_wavelengths": 1.5, "electronic_permittivity": 2.24, "refractive_index_at_589_nm": 1.55, "refractive_index_at_589_nm_by_polarisation": {"across c": 1.56, "along c": 1.55}, "abbe_number": 7.2, "onset_of_direct_absorption_at_1_per_μm_eV": 2.85, "onset_above_band_gap_eV": 0.26, "onset_of_direct_absorption_at_10_per_μm_eV": 3.24, "direct_absorption_at_589_nm_per_μm": 0, "efficiency_of_an_ideal_solar_cell_0.5_μm_thick_by_direct_absorption_percent": 5.2}, "ground_state": {"method": "r²SCAN+U", "program": "dft", "energy_above_hull_meV_per_atom": 33, "magnetic_order": "antiferromagnetic"}, "notes_on_the_results": {"notes": ["Every transition is moved up by 0.70 eV, which makes the least direct gap 2.75 eV, as in HSE06. The band gap in HSE06 is 2.59 eV, and without phonons nothing is absorbed between the two.", "The transition across r²SCAN+U's least direct gap is forbidden or nearly so: its Kane energy 2|p|²/m is under 0.01 eV. No transition at that point up to 3.0 eV higher has a mean Kane energy of 1 eV.", "Some polarisation reaches 1 per μm at 2.83 eV, and at 3.20 eV all of them do, a spread of 0.37 eV.", "Up to 10 eV, the mean ε₂, smoothed, has a peak of 3.3 at 3.4 eV.", "Sunlight (AM1.5G) offers 5.2 mA/cm² above the band gap of 2.59 eV, of which a film 500 nm thick on a mirror, with no reflection at its front, absorbs 2.5. With only the radiative loss of a perfect absorber with that gap, a film's efficiency would be 5.2%.", "The order of its spins splits polarisations that the given structure makes alike, so the spread of the onsets is unsure, and the birefringence may owe something to that order.", "The remaining notes are on the crystal's structure and ground state.", "The crystal's structure is within 0.1 Å of space group Fm-3m.", "The crystal's relaxation began in space group Fm-3m with 8 atoms in the primitive cell, and didn't keep that symmetry."]}, "run_times": {"this_property": ["HSE06 single point with band energies, with its SCF unconverged, 2 runs (16 atoms, 24 k-points, bands at 2 k-points, spin-polarised): 60 s to 1.8 min each on 16 vCPUs (Intel Xeon).", "PBEsol+U single point, 2 runs (16 atoms, 15 k-points, spin-polarised): 6 to 21 s each on 4 vCPUs (AMD EPYC).", "PBEsol+U single point (16 atoms, 15 k-points, spin-polarised): 39 s on 16 vCPUs (AMD EPYC).", "PBEsol+U search for the lowest filling of the orbitals (16 atoms, 15 k-points, spin-polarised, light settings): 73 s on 4 vCPUs (AMD EPYC).", "HSE06 single point with band energies (16 atoms, 24 k-points, bands at 2 k-points, spin-polarised): 31 min on 16 vCPUs (AMD EPYC).", "r²SCAN+U single point with independent-particle optics, 2 runs (16 atoms, 200 k-points, spin-polarised): 71 s (1 k-point for the optics, 45 empty bands) and 15 min (77 empty bands) on 16 vCPUs.", "Together these used 14 vCPU-hours."]}}